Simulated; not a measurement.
{"formula": "Ag2HgSiS4", "space_group": "I-42m", "property": "point defect", "of": {"defect": "Ag vacancy"}, "method": {"name": "r²SCAN supercell at one k-point, searched from several starting structures in PBEsol, corrected for its size, and set against HSE06's band edges", "program": "VASP 6.6.1, with our DFT code for the band edges and the permittivity, and pydefect 0.10.1 for the correction"}, "notes": ["Charges from +3 to −1 were calculated, in a supercell of 48 atoms whose images lie 10.5 Å apart. There, at one mean-value k-point, away from Γ, VASP relaxed 13 defect structures with PBEsol, and then, with r²SCAN, the best at each charge that the defect held. A relaxation stops, often at its first step in the second functional, once it is predicted to gain under 4 meV more in the first or 8 meV in the second, and that gain is counted. One that runs out of steps may have up to 50 meV left. The size correction (after Kumagai and Oba) uses a static permittivity of 9.4 to 15.1 by axis.", "Only the nearest neighbours are listed, so longer bonds may be left out.", "The remaining notes are on the crystal's structure and ground state.", "r²SCAN puts Cu's and Ag's filled d levels too high, so such a compound's gap is typically 0.6 to 1.1 eV too narrow, and can close."], "caution": "The crystal's structure or ground state is in some doubt; see the notes after the results.", "values": {"host_band_gap_eV": 1.53, "stable_charges": [0, -1], "transition_levels": [{"charges": "0/-1", "above_valence_band_eV": 0.09, "below_conduction_band_eV": 1.44, "kind": "shallow acceptor"}], "formation_energy_with_fermi_level_at_valence_band_top_eV": {"+1": 0.89, "0": 0.87, "-1": 0.97}, "formation_energy_with_fermi_level_in_mid_gap_eV": 0.2, "growth_for_these_energies": {"favours_the_defect": "most", "chemical_potentials_from_elements_at_0_K_eV": {"Ag": -0.29}, "in_equilibrium_with": ["elemental S", "solid HgS from the Materials Project", "solid Ag₄HgSi₂S₇ (structure by analogy)", "solid SiS₂ from the Materials Project"]}, "opposite_growth": {"chemical_potentials_from_elements_at_0_K_eV": {"Ag": -0.02}, "in_equilibrium_with": ["elemental Hg", "solid HgS from the Materials Project", "solid Ag₄HgSi₂S₇ (structure by analogy)", "solid Ag₈SiS₆ from the Materials Project"], "adds_to_formation_energy_eV": 0.27}}, "structure": {"cell": {"a": 5.567, "c": 11.573}, "sites": [["Ag", "4d", 0, 0.5, 0.25], ["Hg", "2a", 0, 0, 0], ["Si", "2b", 0, 0, 0.5], ["S", "8i", 0.2155, 0.2155, 0.3873]], "relaxed_in": "r²SCAN", "starting_structure": "a calculated one, made by putting other elements into a structure from the Materials Project or the Crystallography Open Database and relaxing it with the learned potential PET-OMat"}, "ground_state": {"method": "r²SCAN", "program": "our DFT code", "energy_above_hull_meV_per_atom": 10, "magnetic_order": "none"}, "notes_on_the_results": {"notes": ["Aligned by the mean electrostatic potential, HSE06's valence-band top lies 0.49 eV below r²SCAN's, and its conduction-band bottom 0.24 eV above r²SCAN's, whose gap is 0.80 eV with the supercell's settings. These values leave out spin–orbit coupling, which hardly changes the ground state's gap. Unless it is said below, a deep level stays put while those edges move, so its depth changes by that edge's shift.", "The level (0/−1) is shallow: no deeper state of its hole was found by a search that began in PBEsol, and a hydrogen-like model with a calculated band mass of 1.1 free-electron masses binds it by roughly 0.093 eV. No positive state was found to be stable in the gap (though +1 misses by only 0.02 eV).", "At a charge of −1, its 4 nearest S (at first 2.54 Å away) move about 0.15 Å inwards.", "At a charge of +1 it or the atoms near it can rearrange, but the best such structure that was found misses being stable by 0.02 eV where it comes nearest: one S atom nearby moves 1.0 Å, and then has 1 S at 2.10 Å and 1 Si at 2.27 Å, while one other S atom moves 1.0 Å.", "These energies put the crystal 2 meV per atom above its competing phases of other formulas, which is within the functional's error, so it is taken as level with them, which narrows the chemical potentials' range or fixes them.", "With the Fermi level less than 0.56 eV below the conduction-band bottom its energy is below zero, so it would form until it had pushed the Fermi level back.", "The remaining notes are on the crystal's structure and ground state.", "The crystal lies 10 meV per atom above another structure of this formula, one built by analogy with a form of Cu₂HgSiS₄, in space group Pmn2_1."], "on_the_method": {"known_error": "This sort of defect wasn't checked systematically, but donors' levels deeper than 0.1 eV were 0.4 eV from measured ones on average, and anion vacancies' 0.6 eV; formation energies were 0.5 eV off for Schottky and Frenkel pairs, nearly all in halides, and a like calculation of neutral oxygen vacancies was 0.8 eV off."}}, "run_times": {"this_property": ["Our DFT code, HSE06 single point with band energies (8 atoms, 75 k-points, bands at 3 k-points): 37 s on 16 vCPUs (AMD EPYC).", "Our DFT code, r²SCAN single point with band energies (8 atoms, 147 k-points, bands at 4 k-points): 7 s on 4 vCPUs (AMD EPYC).", "Our DFT code, r²SCAN DFPT Γ-point phonons, permittivity and Born charges with their ground state (8 atoms, 147 k-points, 8×8×8 k-mesh for the density and further k-points of its own for the field's response): 43 s on 16 vCPUs (AMD EPYC).", "Our DFT code, r²SCAN DFPT Γ-point phonons with their ground state (8 atoms, 600 k-points): 47 s on 16 vCPUs (AMD EPYC).", "pydefect, finite-size charge corrections, 12 runs: 2 to 4 s each on 4 vCPUs (AMD EPYC), summing to 38 s.", "Its runs, timed or not, include those on the perfect crystal, and any on an element, but not those behind its hull of competing phases."]}}